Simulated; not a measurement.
{"formula": "Ta4AuAlC2", "space_group": "P-6m2", "property": "relaxed structure and formation energy", "method": {"name": "r²SCAN", "program": "our DFT code", "known_error": "On alloys and other crystals with few anions or none in our tests, it missed measured formation enthalpies by 0.05 eV per atom and volumes by 1.5% on average. Its competing phases and elements may have used any of our builds. Put on one zero, their energies agreed within 0.13 meV per atom in nine of ten, but about one magnetic run in fifty ended in another state."}, "notes": ["A learned potential took the relaxation's first steps, and DFT finished it. No distortion of lower symmetry was looked for, except any that an order of spins or orbitals brings, so the crystal may be unstable against one.", "The values with spin–orbit coupling rest on a further run, with no atom moved. All the others leave it out. In our tests on six compounds, our DFT code and VASP differed by 0.01 eV per atom on average in the coupling's effect on the formation energy.", "The hull is built from a list of measured and predicted phases of these elements, in the same method. Most of those were relaxed by a learned potential and then loosely by DFT, which in a few left the potential's cell as it was.", "In our tests the cohesive energies of 22 transition metals missed by 0.4 eV per atom on average, and a compound carries its elements' errors in proportion.", "The states at the Fermi level are averaged over about 0.1 eV.", "A label such as Ta1 counts that element's sites, in the structure's order.", "Our list of phases has no other structure of this formula, so none was compared."], "values": {"formation_energy_eV_per_atom": -0.54, "energy_above_hull_meV_per_atom": 86, "cohesive_energy_eV_per_atom": 7.3, "band_gap_eV": 0.0, "states_at_fermi_level_per_eV_per_atom": 0.33, "unenhanced_sommerfeld_coefficient_mJ_per_K2_per_mol_of_atoms": 0.78, "density_g_per_cm3": 13.87, "volume_Å3_per_atom": 14.55, "magnetic_order": "none", "formation_energy_with_spin_orbit_eV_per_atom": -0.551, "band_gap_with_spin_orbit_eV": 0.0, "states_at_fermi_level_with_spin_orbit_per_eV_per_atom": 0.35, "dimensions_of_bonding": 3, "is_polar": false, "nearest_neighbours_Å": {"Ta–C": 2.16, "Ta–Al": 2.86, "Ta–Au": 2.88}, "neighbours": {"Ta1": "3 C at 2.18 Å, 3 Al at 2.86 Å and 9 Ta (3 at 3.02 and 6 at 3.12 Å)", "Ta2": "3 C at 2.16 Å, 3 Au at 2.88 Å and 9 Ta (3 at 3.02 and 6 at 3.12 Å)", "Au": "6 Ta at 2.88 Å and 6 Au at 3.12 Å [anticuboctahedron]", "Al": "6 Ta at 2.86 Å and 6 Al at 3.12 Å [anticuboctahedron]", "C": "6 Ta (3 at 2.16 and 3 at 2.18 Å) [CTa₆ octahedron]"}, "lowest_mixture_of_other_formulas": [{"formula": "Ta2C", "space_group": "P-3m1", "share_of_atoms": 0.75, "formation_energy_eV_per_atom": -0.698, "structure_is_from": "the Materials Project"}, {"formula": "Au7Al4", "space_group": "P2_1/m", "share_of_atoms": 0.138, "formation_energy_eV_per_atom": -0.349, "structure_is_from": "our own calculations"}, {"formula": "AuAl2", "space_group": "Fm-3m", "share_of_atoms": 0.113, "formation_energy_eV_per_atom": -0.483, "structure_is_from": "the Materials Project"}], "energy_above_that_mixture_meV_per_atom": 86}, "structure": {"cell": {"a": 3.12, "c": 13.8}, "sites": [["Ta", "2g", 0, 0, 0.3386], ["Ta", "2h", "1/3", "2/3", 0.1628], ["Au", "1a", 0, 0, 0], ["Al", "1d", "1/3", "2/3", 0.5], ["C", "2i", "2/3", "1/3", 0.2491]], "relaxed_in": "r²SCAN", "before_relaxation": {"source": "a calculated one from the Open Quantum Materials Database", "space_group": "P-6m2", "cell": {"a": 3.138, "c": 13.851}, "sites": [["Ta", "2g", 0, 0, 0.3395], ["Ta", "2h", "1/3", "2/3", 0.1637], ["Au", "1a", 0, 0, 0], ["Al", "1d", "1/3", "2/3", 0.5], ["C", "2i", "2/3", "1/3", 0.2503]]}}, "notes_on_the_results": {"notes": ["Through its 3 C, each Ta shares edges with 3 Ta, and corners with 9 Ta (Ta–C–Ta 91 to 179°). That count leaves out Au and Al.", "The formation energy is relative to bcc Ta, fcc Au, fcc Al and graphite.", "No lower state came from starting with parallel spins."]}, "run_times": {"relaxation_and_ground_state": ["The learned potential PET-MAD, first guess at the structure, which DFT may not use (8 atoms): 12 s on 4 vCPUs (AMD EPYC).", "Our DFT code, r²SCAN single point, 5 runs (8 atoms): from 4 s (363 k-points, light settings) to 11 s (1,024 k-points) on 4 vCPUs (AMD EPYC), summing to 43 s.", "Our DFT code, r²SCAN relaxation (8 atoms, 432 k-points, 7 steps): 21 s on 4 vCPUs (AMD EPYC).", "Our DFT code, r²SCAN single point with band energies (8 atoms, 507 k-points, bands at 164 k-points): 17 s on 4 vCPUs (AMD EPYC).", "Our DFT code, r²SCAN single point with density of states (8 atoms, 243 k-points, 1,944-point k-mesh for the density of states): 13 s on 4 vCPUs (AMD EPYC).", "Our DFT code, r²SCAN+SOC single point with density of states (8 atoms, 243 k-points, 1,944-point k-mesh for the density of states): 18 s on 16 vCPUs (AMD EPYC).", "Together these used 12 vCPU-minutes."]}}